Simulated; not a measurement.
{"formula": "CrIrP", "space_group": "Pnma", "property": "orbital make-up of the electronic states", "method": {"name": "r²SCAN, with Löwdin's projections of the states", "program": "our DFT code", "known_error": "In our tests on 61 crystals, our DFT code and VASP agreed within 0.05 eV on a centre and 1 point on a share nine times in ten, but another choice of orbitals often changes a share by 10 to 60% of itself, and typically moves a centre by 0.1 eV, or by 0.3 for an early metal's d and 0.7 for a metal's p."}, "notes": ["Our DFT code projects the states on free atoms' orbitals, made orthogonal by Löwdin's method, and our own script averages over energy, so counts and shares are approximate.", "A shell's centre is the mean energy of the middle 80% of its filled states, over all its element's atoms, and its marks are the means around their 10% and 90% points. Its count includes its share of the bonds, so a formally empty shell has one too.", "Energies are from the Fermi level, and states are counted down to −12 eV, or −17 for Cr 3d and P 3p. A shell may have gaps between its marks, so its centre is a mean and needn't be a level. Weight in a distant band can pull a mark far out, and the centre too.", "Densities of states are of both spins, and are converged to about 5%, except beside narrow peaks and in dips. Those at the Fermi level are averaged over about 0.1 eV, so beside a steep edge they take in its tail.", "The rest of the states lies in shells that aren't named, such as most elements' outer s, or in no orbital, as between the atoms. Most metals' empty p shells aren't projected on, so their neighbours' counts and shares take in part of that weight.", "These states are calculated without spin–orbit coupling, which would split Ir 5d.", "The remaining notes are on the crystal's structure and ground state.", "r²SCAN can give a metal moments that are too large, or that the real one lacks, and can choose the wrong order.", "r²SCAN's large moments on Cr made several metals' volumes over 5% too large in our tests."], "caution": "Some of these results are doubtful; see the notes after them.", "values": {"filled_shells": {"Cr 3d": {"electrons_per_atom": 5.0, "centre_eV": -2.46, "lower_mark_eV": -5.7, "upper_mark_eV": -0.9}, "Ir 5d": {"electrons_per_atom": 7.9, "centre_eV": -4.36, "lower_mark_eV": -7.3, "upper_mark_eV": -1.8}, "P 3p": {"electrons_per_atom": 3.6, "centre_eV": -6.31, "lower_mark_eV": -8.4, "upper_mark_eV": -2.3}}, "states_at_the_fermi_level_per_eV_per_atom": 0.054, "mean_states_per_eV_per_atom_in_ranges_from_the_fermi_level": {"−1.5 to 0 eV": 0.47, "−0.3 to 0 eV": 0.1, "0 to 0.3 eV": 0.48, "0 to 1.5 eV": 0.58}, "shares_at_the_fermi_level_percent": {"Cr 3d": 44, "Ir 5d": 34, "P 3p": 16, "the rest": 6}, "states_at_the_fermi_level_per_eV_per_atom_of_its_element": {"Cr 3d": 0.071, "Ir 5d": 0.055, "P 3p": 0.027}}, "structure": {"cell": {"a": 6.23, "b": 3.72, "c": 7.084}, "sites": [["Cr", "4c", 0.0247, 0.25, 0.1613], ["Ir", "4c", 0.154, 0.25, 0.5719], ["P", "4c", 0.2716, 0.25, 0.876]], "relaxed_in": "r²SCAN", "starting_structure": "a calculated one from the Alexandria database"}, "ground_state": {"method": "r²SCAN", "program": "our DFT code", "energy_above_hull_meV_per_atom": 0, "magnetic_order": "antiferromagnetic"}, "notes_on_the_results": {"notes": ["Averaged over about 0.1 eV, the curve that gives the ranges' means has 0.128 at its own Fermi level, so the figures at the Fermi level depend much on how the states are smeared and sampled.", "Within 1.5 eV of the Fermi level the density of states, per eV and atom and averaged over about 0.1 eV, is highest (0.89) at the lower end of that range. Within 1.5 eV of the Fermi level it is lowest (0.048) at −0.10 eV.", "The remaining notes are on the crystal's structure and ground state.", "In its magnetic order, a distortion strains the crystal by up to 0.2% and shifts atoms by up to 0.03 Å, which is averaged out in the structure that is given.", "The ground state's bands, in r²SCAN, touch or overlap only slightly, and that functional can close a real gap."]}, "run_times": {"this_property": ["Our DFT code, r²SCAN single point with density of states (24 atoms, 160 k-points, 882-point k-mesh for the density of states, spin-polarised): 6.1 min on 16 vCPUs (Intel Xeon)."]}}